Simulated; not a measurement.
{"formula": "Sr2CaWO6", "space_group": "Fm-3m", "property": "spin–orbit splittings at the band edges", "method": {"name": "r²SCAN with spin–orbit coupling", "program": "dft", "known_error": "In our tests on 11 semiconductors with no atom heavier than tellurium, r²SCAN's split-off energies were typically 5% under the measured ones (in Carrier and Wei, arXiv:cond-mat/0403409), while its gaps are usually too narrow, and its spin splittings have had only one test against measurement (Sakano et al., arXiv:1205.3005)."}, "notes": ["The bands, and so the gap, were made self-consistent with spin–orbit coupling, with no atom moved.", "The crystal has an inversion, which with time reversal keeps every level twofold, so no band's spins are split.", "The remaining notes are on the crystal's structure and ground state.", "In a wide-gap oxide of Ti, V, Nb, Ta, Mo or W, the gap in r²SCAN is typically 0 to 15% below the measured edge of absorption, by our tests."], "caution": "Some of these results are doubtful; see the notes after them.", "values": {"r²SCAN_gap_without_the_coupling_eV": 3.27, "r²SCAN_gap_with_the_coupling_eV": 3.25, "valence_top_at": "Γ", "conduction_bottom_at": "X", "valence_spin_splitting_meV": 0, "valence_spin_splitting_coefficient_α_eV_Å": 0, "conduction_spin_splitting_meV": 0, "conduction_spin_splitting_coefficient_α_eV_Å": 0}, "measured": ["Measured on Sr2CaWO6 (double perovskite, P21/c): band gap 3.51 eV (powder, optical gap quoted from earlier work).", "Measured on Sr2CaWO6 (P21/c): optical gap 3.6 eV (at room temperature, from the onset of optical absorption)."], "structure": {"cell": {"a": 8.262}, "sites": [["Sr", "8c", 0.25, 0.25, 0.25], ["Ca", "4a", 0, 0, 0], ["W", "4b", 0.5, 0.5, 0.5], ["O", "24e", 0.2687, 0, 0]], "relaxed_in": "r²SCAN", "starting_structure": "a calculated one from the Materials Project"}, "ground_state": {"method": "r²SCAN", "program": "dft", "energy_above_hull_meV_per_atom": 68, "magnetic_order": "none"}, "notes_on_the_results": {"notes": ["Without the coupling, the valence edge at Γ is a threefold level. With it, the second pair of levels there lies under 1 meV lower than the first, and the third 18 meV lower. The closest fit to one threefold level has a split-off energy of 18 meV. That doesn't count as a value, since without the coupling another level lies 415 meV lower, and the coupling here may be strong enough to mingle the two.", "Without the coupling, the conduction edge isn't a threefold level that lies clear of the other bands, so it gets no split-off energy.", "The remaining notes are on the crystal's structure and ground state.", "The crystal lies 68 meV per atom above another structure of this formula, a measured one (COD 2104688) in space group P2_1/c."]}, "run_times": {"this_property": ["r²SCAN+SOC single point with band energies (10 atoms, 4×4×4 k-mesh, with a search for the band edges over many further k-points): 7 s on 16 vCPUs (AMD EPYC)."]}}